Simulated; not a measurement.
{"formula": "Sr6Ta2O11", "space_group": "P1", "property": "spontaneous polarisation and its reversal", "method": {"name": "r²SCAN, by the Berry phase along a path from a relaxed non-polar structure, at 0 K", "program": "The DFT code, with our own scripts for that structure, the path, the branch and the barrier", "known_error": "In our tests on 22 ferroelectric phases, the polarisation at 0 K was typically 28% from the one measured at finite temperature and usually too high, by half or more in all five with barriers under 5 meV per atom. At worst it was 6.6 times the measured one in SrBi₂Ta₂O₉ and 3.5 times in Sn₂P₂S₆, or 1.9 and 2.3 times other published values, which we took up only after seeing those misses. No measurement tests the barrier or the field."}, "notes": ["The polarisation is the change from the reference, a non-polar structure halfway to the reversed crystal, on the one branch that the Berry phase follows over 7 points of a path from there to the crystal, which are interpolated and not relaxed. It is the charge that this route carries, and one that moves other atoms, or turns whole molecules, can give another size or the opposite sign.", "The components add as vectors along the cell's oblique axes, and so aren't projections.", "The reference was relaxed with its symmetry held, and is given with its own axes, origin and order of sites.", "The ideal field comes from the path's steepest slope of the energy against the polarisation, with the whole crystal turning over at once. Real crystals switch at far lower fields, by moving the walls between domains, if they don't break down first.", "Of three far references that were found, DFT was given only the one that a learned potential, PET-OMat, chose after relaxing each itself. No value here is the potential's.", "The values leave out spin–orbit coupling.", "The remaining notes are on the crystal's structure and ground state.", "In a wide-gap oxide of Ti, V, Nb, Ta, Mo or W, the gap in r²SCAN is typically 0 to 15% below the measured edge of absorption, by our tests."], "caution": "Some of these results are doubtful; see the notes after them.", "structure": {"cell": {"a": 5.954, "b": 5.966, "c": 19.298, "alpha": 81.73, "beta": 82.44, "gamma": 60.07}, "sites": [["Sr", "1a", 0, 0, 0], ["Sr", "1a", 0.0256, 0.0806, 0.8167], ["Sr", "1a", 0.1771, 0.2619, 0.4031], ["Sr", "1a", 0.227, 0.3584, 0.2198], ["Sr", "1a", 0.3083, 0.3153, 0.031], ["Sr", "1a", 0.3883, 0.4431, 0.6894], ["Sr", "1a", 0.4731, 0.588, 0.5004], ["Sr", "1a", 0.5251, 0.634, 0.318], ["Sr", "1a", 0.6629, 0.7177, 0.9021], ["Sr", "1a", 0.6915, 0.7953, 0.7196], ["Sr", "1a", 0.8275, 0.8898, 0.53], ["Sr", "1a", 0.8763, 0.0434, 0.1891], ["Ta", "1a", 0.0281, 0.2448, 0.6099], ["Ta", "1a", 0.3413, 0.3997, 0.8602], ["Ta", "1a", 0.6735, 0.6795, 0.1099], ["Ta", "1a", 0.8482, 0.9567, 0.3596], ["O", "1a", 0.004, 0.6796, 0.1099], ["O", "1a", 0.0535, 0.5185, 0.796], ["O", "1a", 0.0815, 0.0699, 0.2971], ["O", "1a", 0.0965, 0.6712, 0.9241], ["O", "1a", 0.1481, 0.7036, 0.4169], ["O", "1a", 0.1602, 0.061, 0.5296], ["O", "1a", 0.1858, 0.4721, 0.5815], ["O", "1a", 0.2167, 0.1076, 0.6906], ["O", "1a", 0.2324, 0.1551, 0.9129], ["O", "1a", 0.4445, 0.6447, 0.8031], ["O", "1a", 0.4839, 0.8052, 0.0295], ["O", "1a", 0.5164, 0.0378, 0.1381], ["O", "1a", 0.5402, 0.5542, 0.1903], ["O", "1a", 0.5434, 0.2004, 0.3057], ["O", "1a", 0.5893, 0.1205, 0.7991], ["O", "1a", 0.6265, 0.2902, 0.925], ["O", "1a", 0.6256, 0.8415, 0.4226], ["O", "1a", 0.6985, 0.5753, 0.6103], ["O", "1a", 0.7523, 0.239, 0.4221], ["O", "1a", 0.8009, 0.0872, 0.6374], ["O", "1a", 0.8986, 0.3212, 0.0817], ["O", "1a", 0.9287, 0.6892, 0.2947]], "relaxed_in": "r²SCAN", "starting_structure": "a guess, made by putting other elements into another crystal's structure, and relaxing or resizing it with learned potentials"}, "values": {"spontaneous_polarisation_μC_per_cm2": 9.0, "switching_barrier_upper_bound_meV_per_atom": 37.2, "polar_well_depth_upper_bound_meV_per_atom": -2.5, "ideal_switching_field_upper_bound_MV_per_cm": 165, "its_components_along_the_axes_μC_per_cm2": {"a": 0.8, "b": -9.4, "c": 0.0}, "quanta_between_branches_μC_per_cm2": {"a": 16.3, "b": 16.3, "c": 52.7}, "shifts_along_the_polarisation_Å": {"Sr1": 0.18, "Sr2": 0.34, "Sr3": -0.03, "Sr4": 0.04, "Sr5": 0.16, "Sr6": 0.64, "Sr7": -0.37, "Sr8": 0.0, "Sr9": 0.25, "Sr10": 0.42, "Sr11": -0.31, "Sr12": 0.06, "Ta1": -0.3, "Ta2": 0.3, "Ta3": 0.11, "Ta4": -0.06, "O1": 0.11, "O2": 0.34, "O3": -0.01, "O4": 0.22, "O5": -0.05, "O6": -1.1, "O7": -1.04, "O8": -0.29, "O9": 0.24, "O10": 0.38, "O11": 0.17, "O12": 0.07, "O13": 0.04, "O14": 0.0, "O15": 0.41, "O16": 0.21, "O17": -0.12, "O18": 0.18, "O19": -0.14, "O20": 0.3, "O21": 0.13, "O22": -0.02}, "reference_band_gap_eV": 4.36, "reference_energy_above_the_crystal_meV_per_atom": -2.5, "reference_structure": {"space_group": "C2/c", "cell": {"a": 10.372, "b": 5.935, "c": 19.273, "beta": 98.65}, "sites": [["Sr", "8f", 0.0733, 0.2465, 0.4564], ["Sr", "8f", 0.1104, 0.2322, 0.6395], ["Sr", "8f", 0.2176, 0.254, 0.8288], ["Ta", "4c", 0.25, 0.25, 0], ["Ta", "4e", 0, 0.3261, 0.25], ["O", "4e", 0, 0.657, 0.25], ["O", "8f", 0.0281, 0.1645, 0.1698], ["O", "8f", 0.0883, 0.3358, 0.935], ["O", "8f", 0.1489, 0.042, 0.0519], ["O", "8f", 0.1912, 0.3578, 0.2792], ["O", "8f", 0.2202, 0.4943, 0.5652]]}}, "ground_state": {"method": "r²SCAN", "program": "dft", "energy_above_hull_meV_per_atom": 0, "magnetic_order": "none"}, "notes_on_the_results": {"notes": ["The shifts of the crystal's sites run from the reference to the crystal, and are measured from the mean of the O atoms. The largest shift in any direction is 1.47 Å, of O.", "Barrier to reversal: at most 37.2 meV per atom, which is the rise out of the reference, since that lies lower. The crystal needs only 34.7 meV per atom, or less, to fall into it, over a hump at 40% of the way. The points between the two are interpolated and not relaxed, and another route could be easier.", "The path has a gap at every point that was calculated.", "Another reference, in space group P-1, lies 156 meV per atom above the crystal. Its unrelaxed path's barrier is 156 meV per atom. By that route the polarisation would be 7.3 μC/cm² along [0.12 1 0], since other atoms end in other places, and so more or less charge is carried across the crystal.", "The search went on to far references, which take a large shear, or a shift of over 1.2 Å for some atom or 0.56 Å as a root mean square. Their paths' values are printed only for comparison, since a real crystal may well not switch by so long a route.", "A far one, in space group P-1, lies 44.0 meV per atom above the crystal. Its unrelaxed path's barrier is 149 meV per atom, and it carries 28.6 μC/cm².", "The reference lies below the crystal, so the crystal is at best metastable."]}, "run_times": {"this_property": ["r²SCAN relaxation, 9 runs (38 atoms): from 17 s (16 k-points, 4 steps) to 42 s (16 k-points, 13 steps) on 16 vCPUs (AMD EPYC), summing to 4.5 min.", "r²SCAN single point, 3 runs (38 atoms): from 21 s (70 k-points) to 29 s (84 k-points) on 16 vCPUs (AMD EPYC), summing to 75 s.", "r²SCAN single point with band energies, 6 runs (38 atoms, 16 k-points): from 12 s (bands at 14 k-points) to 51 s (bands at 74 k-points) on 16 vCPUs (AMD EPYC), summing to 2.7 min.", "r²SCAN single point with Berry-phase polarisation, 24 runs (38 atoms, 50 k-points): 2.0 to 4.3 min each on 16 vCPUs (AMD EPYC), summing to 67 min.", "The learned potential PET-OMat, screening of polarisation-switching paths (38 atoms, 3 paths): 34 s on 4 vCPUs (Intel Xeon).", "Together these used 20 vCPU-hours."]}}